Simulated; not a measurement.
{"formula": "Cu4Zn4Al", "space_group": "I4/mmm", "property": "plasma frequency and Fermi velocity", "method": {"name": "r²SCAN", "program": "The DFT code and BoltzTraP2 26.3.1", "known_error": "In our tests on 28 metals, its plasma frequencies missed the measured ones by 13% in the median and were mostly too high, most of all in the magnets Fe and FeSn, at 1.7 and 2.6 times the measured."}, "notes": ["BoltzTraP2 interpolated the bands from 210 irreducible k-points. The sums over the Fermi surface are at 300 K, without spin–orbit coupling. The plasma frequency is Drude's, unscreened. All electrons are taken to have one mean free path λ, which isn't calculated. Correlations that make electrons heavier are left out."], "values": {"plasma_frequency_eV": 8.64, "rms_fermi_velocity_1e5_m_per_s": 12.6, "resistivity_times_mean_free_path_1e-16_ohm_m2": 8.53, "lowest_plasma_frequency_eV": 8.3, "highest_plasma_frequency_eV": 8.8, "resistivity_times_mean_free_path_along_best_axis_1e-16_ohm_m2": 8.31, "resistivity_times_mean_free_path_along_worst_axis_1e-16_ohm_m2": 9.01}, "structure": {"cell": {"a": 7.793, "c": 3.786}, "sites": [["Cu", "8i", 0.3345, 0, 0], ["Zn", "8h", 0.3297, 0.3297, 0], ["Al", "2a", 0, 0, 0]], "relaxed_in": "r²SCAN", "starting_structure": "a calculated one from the Alexandria database"}, "ground_state": {"method": "r²SCAN", "program": "dft", "energy_above_hull_meV_per_atom": 80, "magnetic_order": "none"}, "notes_on_the_results": {"notes": ["The plasma frequency is 8.80 eV in the ab plane and 8.30 along c, with a root mean square of 8.64. On their own k-mesh, these sums have 0.23 states per eV and atom at the Fermi level.", "The resistivity times λ is 8.31 × 10⁻¹⁶ Ω m² in the ab plane and 9.01 along c, with a harmonic mean of 8.53."]}, "run_times": {"this_property": ["r²SCAN single point with band energies (9 atoms, 375 k-points, bands at 78 k-points): 15 s on 4 vCPUs (AMD EPYC).", "r²SCAN single point with band energies, 2 runs (9 atoms, 375 k-points): 11 s (bands at 210 k-points) and 11 s (bands at 320 k-points) on 16 vCPUs (AMD EPYC).", "BoltzTraP2, band interpolation and Boltzmann transport, 2 runs (9 atoms, 4 bands): 9 s (78 irreducible k-points) and 10 s (210 irreducible k-points) on 4 vCPUs (Intel Xeon).", "Together these used 8.1 vCPU-minutes."]}}